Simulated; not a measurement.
{"formula": "C14H14O3", "space_group": "P2_1", "property": "relaxed structure and formation energy", "method": {"name": "r²SCAN+rVV10", "program": "dft", "known_error": "On molecular and organic crystals with hydrogen in our tests, none with a Hubbard U, it put 14 formation energies 0.1 eV per atom below their measured enthalpies, and made volumes 5% too small, on average. Its competing phases and elements may have used any of our builds. Put on one zero, their energies agreed within 0.13 meV per atom in nine of ten, but about one magnetic run in fifty ended in another state."}, "notes": ["The hull is built from a list of measured and predicted phases of these elements, in the same method. Most of those were relaxed by a learned potential and then loosely by DFT, which in a few left the potential's cell as it was.", "The formation energy leaves out zero-point energy, which matters with so much hydrogen.", "The cohesive energy is relative to free atoms, and not to free molecules.", "An organic compound can lie far above the hull and still keep, since its bonds change only over high barriers.", "The groups are judged by their atoms' distances, and leave out bonds to metals.", "A label such as C1 counts that element's sites, in the structure's order.", "The formation energy is relative to graphite, H₂ molecules and O₂ molecules.", "Our list of phases has no other structure of this formula, so none was compared.", "In a crystal of molecules, the gap in r²SCAN+rVV10 was typically 35 to 45% narrower than by G₀W₀ in our tests."], "values": {"formation_energy_eV_per_atom": -0.235, "energy_above_hull_meV_per_atom": 158, "cohesive_energy_eV_per_atom": 5.05, "band_gap_eV": 3.1, "gap_is_direct": false, "least_direct_gap_eV": 3.18, "density_g_per_cm3": 1.36, "volume_Å3_per_atom": 9.06, "magnetic_order": "none", "covalent_groups_of_non_metals_per_formula_unit": {"C14H14O3": 1}, "dimensions_of_bonding": 0, "is_polar": true, "nearest_neighbours_Å": {"H–O": 1.0, "C–H": 1.08, "C–O": 1.22, "C–C": 1.37}, "neighbours": {"C1": "3 H at 1.09 Å and 1 C at 1.53 Å", "C2": "1 H at 1.09 Å and 3 C (1 at 1.51, 1 at 1.52 and 1 at 1.53 Å)", "C3, C4, C5, C9, C12 and C13": "1 H at 1.08 to 1.09 Å and 2 C at 1.37 to 1.42 Å (C–C–C 119 to 121°)", "C6, C7 and C10": "3 C at 1.38 to 1.52 Å", "C8": "1 O at 1.36 Å and 2 C at 1.38 and 1.42 Å", "C11": "2 O at 1.22 and 1.32 Å (125° apart) and 1 C at 1.51 Å", "C14": "3 H at 1.09 Å and 1 O at 1.42 Å", "H1, H2, H3, H4, H5, H6, H7, H8, H9, H10, H11, H12 and H14": "1 C at 1.08 to 1.09 Å", "H13": "1 O at 1.00 Å, facing 1 O at 1.63 Å (O–H···O 173°)", "O1": "2 C at 1.36 and 1.42 Å (118° apart)", "O2": "1 H at 1.00 Å and 1 C at 1.32 Å", "O3": "1 C at 1.22 Å"}, "lowest_mixture_of_other_formulas": [{"formula": "C", "share_of_atoms": 0.387}, {"formula": "CH4", "space_group": "I-43m", "share_of_atoms": 0.323, "formation_energy_eV_per_atom": -0.258, "structure_is_from": "the Materials Project"}, {"formula": "H2O", "space_group": "R-3", "share_of_atoms": 0.29, "formation_energy_eV_per_atom": -1.067, "structure_is_from": "the Materials Project"}], "energy_above_that_mixture_meV_per_atom": 158}, "structure": {"cell": {"a": 7.599, "b": 5.612, "c": 13.204, "beta": 93.52}, "sites": [["C", "2a", 0.0244, 0, 0.4039], ["C", "2a", 0.1242, 0.7888, 0.3627], ["C", "2a", 0.1468, 0.5613, 0], ["C", "2a", 0.1487, 0.6726, 0.1805], ["C", "2a", 0.175, 0.6212, 0.902], ["C", "2a", 0.1865, 0.8339, 0.2573], ["C", "2a", 0.1959, 0.7178, 0.0807], ["C", "2a", 0.2599, 0.8377, 0.8797], ["C", "2a", 0.2821, 0.0426, 0.2363], ["C", "2a", 0.2849, 0.9336, 0.0584], ["C", "2a", 0.2861, 0.729, 0.4304], ["C", "2a", 0.3182, 0.9898, 0.9566], ["C", "2a", 0.3301, 0.0902, 0.1398], ["C", "2a", 0.3601, 0.0894, 0.7502], ["H", "2a", 0.0226, 0.4565, 0.522], ["H", "2a", 0.0407, 0.63, 0.3582], ["H", "2a", 0.089, 0.5447, 0.6474], ["H", "2a", 0.0774, 0.5097, 0.1954], ["H", "2a", 0.0815, 0.3956, 0.0167], ["H", "2a", 0.1099, 0.1555, 0.412], ["H", "2a", 0.1292, 0.5075, 0.8396], ["H", "2a", 0.292, 0.2459, 0.7777], ["H", "2a", 0.3157, 0.1685, 0.2968], ["H", "2a", 0.3534, 0.0888, 0.6676], ["H", "2a", 0.3852, 0.1553, 0.9415], ["H", "2a", 0.3994, 0.2534, 0.1239], ["H", "2a", 0.4381, 0.461, 0.4681], ["H", "2a", 0.4979, 0.094, 0.7795], ["O", "2a", 0.2758, 0.8753, 0.7791], ["O", "2a", 0.3264, 0.5004, 0.4282], ["O", "2a", 0.3718, 0.8801, 0.4785]], "relaxed_in": "r²SCAN+rVV10", "before_relaxation": {"source": "a measured one from the Crystallography Open Database", "space_group": "P2_1", "cell": {"a": 7.735, "b": 5.718, "c": 13.364, "beta": 93.74}, "sites": [["C", "2a", 0.0317, 0, 0.403], ["C", "2a", 0.1299, 0.7924, 0.362], ["C", "2a", 0.1458, 0.5726, 0.0013], ["C", "2a", 0.1493, 0.681, 0.1808], ["C", "2a", 0.1749, 0.6312, 0.9048], ["C", "2a", 0.1892, 0.8378, 0.2569], ["C", "2a", 0.1955, 0.7263, 0.0815], ["C", "2a", 0.2597, 0.8436, 0.8832], ["C", "2a", 0.2838, 0.0431, 0.2362], ["C", "2a", 0.2836, 0.9363, 0.0602], ["C", "2a", 0.2895, 0.7333, 0.4291], ["C", "2a", 0.3173, 0.9922, 0.9591], ["C", "2a", 0.3298, 0.0905, 0.1408], ["C", "2a", 0.3576, 0.0914, 0.7544], ["H", "2a", 0.0079, 0.4601, 0.5309], ["H", "2a", 0.0512, 0.6534, 0.359], ["H", "2a", 0.0686, 0.5367, 0.6429], ["H", "2a", 0.0901, 0.5405, 0.1949], ["H", "2a", 0.092, 0.4277, 0.015], ["H", "2a", 0.1086, 0.1362, 0.4091], ["H", "2a", 0.138, 0.5289, 0.8516], ["H", "2a", 0.2935, 0.2256, 0.7787], ["H", "2a", 0.3156, 0.149, 0.289], ["H", "2a", 0.3581, 0.0986, 0.6811], ["H", "2a", 0.3787, 0.1306, 0.9445], ["H", "2a", 0.3935, 0.2285, 0.1286], ["H", "2a", 0.428, 0.4751, 0.4596], ["H", "2a", 0.477, 0.0953, 0.7837], ["O", "2a", 0.2761, 0.8798, 0.7829], ["O", "2a", 0.328, 0.5079, 0.427], ["O", "2a", 0.3736, 0.8785, 0.4771]]}}, "measured": ["Measured at 102 K: a = 7.735 Å, b = 5.718 Å, c = 13.364 Å and β = 93.74° (King et al., Physical chemistry chemical physics : PCCP, 2011; COD 7205534). The relaxed volume is 4.7% smaller. In the measured cell, the relaxed fractional coordinates put every atom but H within 0.07 Å of its measured place, and every H within 0.20 Å. A measured place of H is often rough, above all where it was found with X-rays, which hardly see H and put it too near the atom that it is bonded to."], "notes_on_the_results": {"notes": ["DFT reaches this structure both by itself and after a learned potential has taken the relaxation's first steps. No distortion of lower symmetry was looked for, except any that an order of spins or orbitals brings, so the crystal may be unstable against one.", "The strongest bonds, judged by their lengths, form separate C₁₄H₁₄O₃ groups, and the shortest contact between those is H–O at 1.63 Å. Between atoms other than H it is O–O at 2.62 Å.", "No moments survive from a start with parallel spins.", "The band gap is indirect, from a point near k = (0, 0.42, 0.33) to the zone-boundary point k = (0.5, 0, −0.5). The least direct gap lies at the zone-boundary point k = (0.5, 0, −0.5). Here k is in the reciprocal axes of the conventional cell."]}, "run_times": {"relaxation_and_ground_state": ["The learned potential PET-MAD, first guess at the structure, which DFT may not use (62 atoms): 25 s on 4 vCPUs (Intel Xeon).", "r²SCAN+rVV10 single point, 2 runs (62 atoms, 18 k-points, spin-polarised): 19 to 24 s each on 16 vCPUs (Intel Xeon).", "r²SCAN+rVV10 relaxation, 3 runs (62 atoms): from 38 s (12 k-points, 14 steps) to 59 s (18 k-points, 15 steps) on 16 vCPUs (Intel Xeon), summing to 2.3 min.", "r²SCAN+rVV10 single point with band energies, 2 runs (62 atoms, 18 k-points): 36 s (bands at 50 k-points) and 42 s (bands at 42 k-points) on 16 vCPUs (Intel Xeon).", "Together these used 71 vCPU-minutes."]}}